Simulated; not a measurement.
{"series": "Ions by the loss of I from CFBrₙI, in the gas", "what_changes": "the number of Br ligands, n", "about": "These values are gathered from the members' own records, and the series may have further members that aren't given here. A pair of members is compared in the methods that have both. The methods disagree on it if two put it in opposite orders, each by more than any stated margin, and it's otherwise too close to tell if one is within that margin. Signs are counted likewise. A percentage is null where the mean size is within the margin. Agreement between methods doesn't show that they're right.", "quantities": [{"quantity": "the threshold at 0 K of dissociative attachment, with the electron on what is lost, in eV", "methods_and_checks": ["A threshold is the least energy that an electron has to bring for the parts at rest, with no barrier or resonance calculated, and a negative one means that the step gives out energy. Single points in PySCF, in a triple-zeta basis with diffuse functions (quadruple zeta for CCSD(T)), on ωB97X-D3(BJ) structures, with a shared spin–orbit shift and, unless the value is vertical, zero-point energy. A member may never have been made. Each ion has the lowest form that any start reached. Other isomers weren't searched for, and may lie lower. Thresholds of attachment aren't checked against measurements."], "members": [{"member": "e⁻ + CFI → CF + I⁻", "ωB97M-V": -1.07, "PBE0-D3(BJ)": -0.94, "r²SCAN-D4": -0.9, "B2GP-PLYP-D3(BJ)": -1.08, "CCSD(T)": -1.04}, {"member": "e⁻ + CFBrI → CFBr + I⁻", "ωB97M-V": -1.76, "PBE0-D3(BJ)": -1.41, "r²SCAN-D4": -1.46, "B2GP-PLYP-D3(BJ)": -1.54, "CCSD(T)": -1.73}, {"member": "e⁻ + CFBr2I → CFBr2 + I⁻", "ωB97M-V": -1.1, "PBE0-D3(BJ)": -1.18, "r²SCAN-D4": -1.31, "B2GP-PLYP-D3(BJ)": -1.07, "CCSD(T)": -1.09}], "agreement": {"margin": 0.05, "all methods": {"on_each_member's_sign": {"agree": 3, "disagree": 0}, "on_each_pair's_order": {"agree": 2, "disagree": 0, "too_close_to_tell": 1}}, "PBE0-D3(BJ) against ωB97M-V": {"on_each_member's_sign": {"agree": 3, "disagree": 0}, "on_each_pair's_order": {"agree": 2, "disagree": 0, "too_close_to_tell": 1}, "mean_difference": 0.133, "mean_absolute_difference_as_percent_of_the_mean_size": 14.2, "mean_absolute_difference_in_changes_between_members_as_percent_of_their_mean_size": 62.3}, "r²SCAN-D4 against ωB97M-V": {"on_each_member's_sign": {"agree": 3, "disagree": 0}, "on_each_pair's_order": {"agree": 2, "disagree": 0, "too_close_to_tell": 1}, "mean_difference": 0.0867, "mean_absolute_difference_as_percent_of_the_mean_size": 17.3, "mean_absolute_difference_in_changes_between_members_as_percent_of_their_mean_size": 73.9}, "B2GP-PLYP-D3(BJ) against ωB97M-V": {"on_each_member's_sign": {"agree": 3, "disagree": 0}, "on_each_pair's_order": {"agree": 2, "disagree": 0, "too_close_to_tell": 1}, "mean_difference": 0.08, "mean_absolute_difference_as_percent_of_the_mean_size": 6.6, "mean_absolute_difference_in_changes_between_members_as_percent_of_their_mean_size": 33.3}, "CCSD(T) against ωB97M-V": {"on_each_member's_sign": {"agree": 3, "disagree": 0}, "on_each_pair's_order": {"agree": 2, "disagree": 0, "too_close_to_tell": 1}, "mean_difference": 0.0233, "mean_absolute_difference_as_percent_of_the_mean_size": 1.8, "mean_absolute_difference_in_changes_between_members_as_percent_of_their_mean_size": 2.9}}}, {"quantity": "the threshold at 0 K of dissociative ionisation, in eV", "methods_and_checks": ["A threshold is the least energy that an electron has to bring for the parts at rest, with no barrier or resonance calculated, and a negative one means that the step gives out energy. Single points in PySCF, in a triple-zeta basis with diffuse functions (quadruple zeta for CCSD(T)), on ωB97X-D3(BJ) structures, with a shared spin–orbit shift and, unless the value is vertical, zero-point energy. A member may never have been made. Each ion has the lowest form that any start reached. Other isomers weren't searched for, and may lie lower. The check that follows covers only the members that are marked as within it. On 16 measured thresholds of dissociative ionisation (of halomethanes, three hydrides and three carbonyls), ωB97M-V is off by a mean of 0.25 eV (2.1%), which passes the limit of 3% that was set beforehand, as do its trends."], "members": [{"member": "e⁻ + CFI → CF⁺ + I + 2 e⁻", "note": "It's within the check.", "ωB97M-V": 10.95, "PBE0-D3(BJ)": 11.42, "r²SCAN-D4": 11.55, "B2GP-PLYP-D3(BJ)": 11.07, "CCSD(T)": 10.97}, {"member": "e⁻ + CFBrI → CFBr⁺ + I + 2 e⁻", "ωB97M-V": 11.01, "PBE0-D3(BJ)": 11.2, "r²SCAN-D4": 11.14, "B2GP-PLYP-D3(BJ)": 11.08, "CCSD(T)": 11.08}, {"member": "e⁻ + CFBr2I → CFBr2⁺ + I + 2 e⁻", "note": "It's within the check.", "ωB97M-V": 9.75, "PBE0-D3(BJ)": 9.81, "r²SCAN-D4": 9.72, "B2GP-PLYP-D3(BJ)": 9.81, "CCSD(T)": 9.86}], "agreement": {"margin": 0.05, "all methods": {"on_each_member's_sign": {"agree": 3, "disagree": 0}, "on_each_pair's_order": {"agree": 2, "disagree": 1}}, "PBE0-D3(BJ) against ωB97M-V": {"on_each_member's_sign": {"agree": 3, "disagree": 0}, "on_each_pair's_order": {"agree": 2, "disagree": 1}, "mean_difference": 0.24, "mean_absolute_difference_as_percent_of_the_mean_size": 2.3, "mean_absolute_difference_in_changes_between_members_as_percent_of_their_mean_size": 32.5}, "r²SCAN-D4 against ωB97M-V": {"on_each_member's_sign": {"agree": 3, "disagree": 0}, "on_each_pair's_order": {"agree": 2, "disagree": 1}, "mean_difference": 0.233, "mean_absolute_difference_as_percent_of_the_mean_size": 2.4, "mean_absolute_difference_in_changes_between_members_as_percent_of_their_mean_size": 50.0}, "B2GP-PLYP-D3(BJ) against ωB97M-V": {"on_each_member's_sign": {"agree": 3, "disagree": 0}, "on_each_pair's_order": {"agree": 2, "disagree": 0, "too_close_to_tell": 1}, "mean_difference": 0.0833, "mean_absolute_difference_as_percent_of_the_mean_size": 0.8, "mean_absolute_difference_in_changes_between_members_as_percent_of_their_mean_size": 4.8}, "CCSD(T) against ωB97M-V": {"on_each_member's_sign": {"agree": 3, "disagree": 0}, "on_each_pair's_order": {"agree": 3, "disagree": 0}, "mean_difference": 0.0667, "mean_absolute_difference_as_percent_of_the_mean_size": 0.6, "mean_absolute_difference_in_changes_between_members_as_percent_of_their_mean_size": 7.1}}}, {"quantity": "the threshold at 0 K of dissociative attachment, with the electron on what remains, in eV", "methods_and_checks": ["A threshold is the least energy that an electron has to bring for the parts at rest, with no barrier or resonance calculated, and a negative one means that the step gives out energy. Single points in PySCF, in a triple-zeta basis with diffuse functions (quadruple zeta for CCSD(T)), on ωB97X-D3(BJ) structures, with a shared spin–orbit shift and, unless the value is vertical, zero-point energy. A member may never have been made. Each ion has the lowest form that any start reached. Other isomers weren't searched for, and may lie lower. Thresholds of attachment aren't checked against measurements."], "members": [{"member": "e⁻ + CFI → CF⁻ + I", "ωB97M-V": 1.4, "PBE0-D3(BJ)": 1.45, "r²SCAN-D4": 1.4, "B2GP-PLYP-D3(BJ)": 1.39, "CCSD(T)": 1.48}, {"member": "e⁻ + CFBrI → CFBr⁻ + I", "ωB97M-V": -0.09, "PBE0-D3(BJ)": 0.16, "r²SCAN-D4": 0.05, "B2GP-PLYP-D3(BJ)": 0.02, "CCSD(T)": -0.05}, {"member": "e⁻ + CFBr2I → CFBr2⁻ + I", "ωB97M-V": -0.52, "PBE0-D3(BJ)": -0.39, "r²SCAN-D4": -0.59, "B2GP-PLYP-D3(BJ)": -0.41, "CCSD(T)": -0.53}], "agreement": {"margin": 0.05, "all methods": {"on_each_member's_sign": {"agree": 2, "disagree": 1}, "on_each_pair's_order": {"agree": 3, "disagree": 0}}, "PBE0-D3(BJ) against ωB97M-V": {"on_each_member's_sign": {"agree": 2, "disagree": 1}, "on_each_pair's_order": {"agree": 3, "disagree": 0}, "mean_difference": 0.143, "mean_absolute_difference_as_percent_of_the_mean_size": 21.4, "mean_absolute_difference_in_changes_between_members_as_percent_of_their_mean_size": 10.4}, "r²SCAN-D4 against ωB97M-V": {"on_each_member's_sign": {"agree": 2, "disagree": 0, "too_close_to_tell": 1}, "on_each_pair's_order": {"agree": 3, "disagree": 0}, "mean_difference": 0.0233, "mean_absolute_difference_as_percent_of_the_mean_size": 10.4, "mean_absolute_difference_in_changes_between_members_as_percent_of_their_mean_size": 10.9}, "B2GP-PLYP-D3(BJ) against ωB97M-V": {"on_each_member's_sign": {"agree": 2, "disagree": 0, "too_close_to_tell": 1}, "on_each_pair's_order": {"agree": 3, "disagree": 0}, "mean_difference": 0.07, "mean_absolute_difference_as_percent_of_the_mean_size": 11.4, "mean_absolute_difference_in_changes_between_members_as_percent_of_their_mean_size": 6.3}, "CCSD(T) against ωB97M-V": {"on_each_member's_sign": {"agree": 2, "disagree": 0, "too_close_to_tell": 1}, "on_each_pair's_order": {"agree": 3, "disagree": 0}, "mean_difference": 0.0367, "mean_absolute_difference_as_percent_of_the_mean_size": 6.5, "mean_absolute_difference_in_changes_between_members_as_percent_of_their_mean_size": 4.7}}}]}